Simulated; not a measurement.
{"formula": "La2Pd3PtSn4", "space_group": "P-4m2", "property": "orbital make-up of the electronic states", "method": {"name": "r²SCAN, with Löwdin's projections of the states", "program": "our DFT code", "known_error": "In our tests on 61 crystals, our DFT code and VASP agreed within 0.05 eV on a centre and 1 point on a share nine times in ten, but another choice of orbitals often changes a share by 10 to 60% of itself, and typically moves a centre by 0.1 eV, or by 0.3 for an early metal's d and 0.7 for a metal's p."}, "notes": ["Our DFT code projects the states on free atoms' orbitals, made orthogonal by Löwdin's method, and our own script averages over energy, so counts and shares are approximate.", "A shell's centre is the mean energy of the middle 80% of its filled states, over all its element's atoms, and its marks are the means around their 10% and 90% points. Its count includes its share of the bonds, so a formally empty shell has one too.", "Energies are from the Fermi level, and states are counted down to −12 eV, or −17 for La 5d, Sn 5s and Sn 5p. A shell may have gaps between its marks, so its centre is a mean and needn't be a level. Weight in a distant band can pull a mark far out, and the centre too.", "Densities of states are of both spins, and are converged to about 5%, except beside narrow peaks and in dips. Those at the Fermi level are averaged over about 0.1 eV, so beside a steep edge they take in its tail.", "The rest of the states lies in shells that aren't named, such as most elements' outer s, or in no orbital, as between the atoms. Most metals' empty p shells aren't projected on, so their neighbours' counts and shares take in part of that weight.", "The d shell of La is wide enough to take in part of the neighbours' states, so its weight in the filled states and at the Fermi level can be too high.", "The f shell of La is empty in the free atom, so its count is mixed in from other states, and its weight in the filled states and at the Fermi level depends much on the projection.", "These states are calculated without spin–orbit coupling, which would split Pt 5d and Sn 5p."], "values": {"filled_shells": {"La 5d": {"electrons_per_atom": 2.0, "centre_eV": -2.22, "lower_mark_eV": -6.7, "upper_mark_eV": -0.2}, "La 4f": {"electrons_per_atom": 0.2, "centre_eV": -1.74, "lower_mark_eV": -4.7, "upper_mark_eV": -0.2}, "Pd 4d": {"electrons_per_atom": 9.3, "centre_eV": -3.42, "lower_mark_eV": -4.7, "upper_mark_eV": -2.0}, "Pt 5d": {"electrons_per_atom": 9.1, "centre_eV": -3.33, "lower_mark_eV": -4.7, "upper_mark_eV": -1.7}, "Sn 5s": {"electrons_per_atom": 1.4, "centre_eV": -7.74, "lower_mark_eV": -9.4, "upper_mark_eV": -2.5}, "Sn 5p": {"electrons_per_atom": 2.7, "centre_eV": -2.99, "lower_mark_eV": -5.6, "upper_mark_eV": -0.5}}, "states_at_the_fermi_level_per_eV_per_atom": 0.54, "mean_states_per_eV_per_atom_in_ranges_from_the_fermi_level": {"−1.5 to 0 eV": 0.57, "−0.3 to 0 eV": 0.56, "0 to 0.3 eV": 0.47, "0 to 1.5 eV": 0.42}, "shares_at_the_fermi_level_percent": {"Sn 5p": 33, "La 5d": 32, "Pd 4d": 14, "Pt 5d": 7, "Sn 5s": 4, "La 4f": 4, "the rest": 6}, "states_at_the_fermi_level_per_eV_per_atom_of_its_element": {"La 5d": 0.86, "La 4f": 0.1, "Pd 4d": 0.25, "Pt 5d": 0.39, "Sn 5s": 0.053, "Sn 5p": 0.45}}, "structure": {"cell": {"a": 4.625, "c": 10.638}, "sites": [["La", "2g", 0, 0.5, 0.2419], ["Pd", "1a", 0, 0, 0], ["Pd", "2g", 0, 0.5, 0.6283], ["Pt", "1b", 0.5, 0.5, 0], ["Sn", "1c", 0.5, 0.5, 0.5], ["Sn", "1d", 0, 0, 0.5], ["Sn", "2g", 0, 0.5, 0.8737]], "relaxed_in": "r²SCAN", "starting_structure": "a calculated one from the Alexandria database"}, "ground_state": {"method": "r²SCAN", "program": "our DFT code", "energy_above_hull_meV_per_atom": 20, "magnetic_order": "none"}, "notes_on_the_results": {"notes": ["Within 1.5 eV of the Fermi level the density of states, per eV and atom and averaged over about 0.1 eV, is highest (0.76) at −0.85 eV. Within 1.5 eV of the Fermi level it is lowest (0.33) at +1.35 eV."]}, "run_times": {"this_property": ["Our DFT code, r²SCAN single point with density of states (10 atoms, 256 k-points, 1,372-point k-mesh for the density of states): 39 s on 16 vCPUs (AMD EPYC)."]}}